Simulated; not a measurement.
{"formula": "Ge3N4", "space_group": "P31c", "property": "point defect", "of": {"defect": "Ge on N's site", "site": ["N", "6c", 0.0032, 0.6835, 0.0428]}, "method": {"name": "HSE06 supercell at one k-point, with the atoms held where r²SCAN left them after a search in PBEsol, and corrected for its size", "program": "VASP 6.6.1, with our DFT code for the band gap and the permittivities, and pydefect 0.10.1 for the correction", "known_error": "This sort of defect wasn't checked systematically, but donors' levels deeper than 0.1 eV were 0.3 eV from measured ones on average, and anion vacancies' 0.5 eV."}, "notes": ["The remaining notes are on the crystal's structure and ground state.", "The gap in r²SCAN is typically 20 to 30% too narrow, by our tests."], "caution": "Some of these results are doubtful; see the notes after them.", "structure": {"cell": {"a": 8.215, "c": 5.94}, "sites": [["Ge", "6c", 0.0823, 0.5115, 0], ["Ge", "6c", 0.0859, 0.8326, 0.2963], ["N", "2a", 0, 0, 0.2972], ["N", "2b", "1/3", "2/3", 0.9391], ["N", "6c", 0.0032, 0.6835, 0.0428], ["N", "6c", 0.0447, 0.3884, 0.2722]], "relaxed_in": "r²SCAN", "starting_structure": "a calculated one from the Materials Project"}, "values": {"host_band_gap_eV": 3.8, "stable_charges": [3, 1, -1], "further_charges_may_be_stable": true, "transition_levels": [{"charges": "+3/+1", "above_valence_band_eV": 1.62, "below_conduction_band_eV": 2.17}, {"charges": "+1/-1", "above_valence_band_eV": 2.01, "below_conduction_band_eV": 1.79}]}, "ground_state": {"method": "r²SCAN", "program": "our DFT code", "energy_above_hull_meV_per_atom": 0, "magnetic_order": "none"}, "notes_on_the_results": {"notes": ["Charges from +3 to −1 were calculated, in a supercell of 84 atoms whose images lie 10.1 Å apart. There, at one mean-value k-point, away from Γ, VASP relaxed 20 defect structures with PBEsol, and then, with r²SCAN, the best at each charge that the defect held. A relaxation stops, often at its first step in the second functional, once it is predicted to gain under 4 meV more in the first or 8 meV in the second, and that gain is counted. One that runs out of steps may have up to 50 meV left. The size correction (after Kumagai and Oba) uses a static permittivity of 9.1 to 9.2 by axis. Of three sites it is on the one that is lowest at a charge of −1, by 0.90 and 1.53 eV in PBEsol. Its other charges were started only there, and on another site its levels may differ. Of the four sites that N has, only three were calculated.", "VASP then ran HSE06 on five of the defect's structures and on the perfect cell, with the atoms held. Those are the states that were stable in r²SCAN or might become so, and the hybrid hasn't tested any other charge. The valence-band top is the perfect cell's highest level, moved by r²SCAN's step from its k-point to the true top, and the gap of 3.8 eV is HSE06's by our DFT code.", "As the Fermi level rises through the gap, the defect's charge seems to go from +3 to +1, then −1. (+3/+1) lies 1.62 eV above the valence-band top and 2.17 eV below the conduction-band bottom. It takes more than one electron at once (negative U), and there the charge +2 lies 0.19 eV higher. (+1/−1) lies 2.01 eV above the valence-band top and 1.79 eV below the conduction-band bottom. It takes more than one electron at once (negative U), and there the charge 0 lies 0.66 eV higher.", "Counting from the valence-band top, the study from r²SCAN's energies, in the same gap, has (+3/+1) at 1.54 eV; (+1/−1) at 2.11 eV.", "At a charge of −1, it has 3 Ge at 2.27 to 2.38 Å, where N had 3 Ge at 1.84 Å, and lies 1.2 Å off the site. At a charge of +1, it has 2 N at 2.13 to 2.53 Å, where N had 3 Ge at 1.84 Å (of which 3 Ge are now 2.67 to 4.00 Å away), and lies 2.7 Å off the site. At a charge of +3, it has 3 N at 2.15 to 2.62 Å, where N had 3 Ge at 1.84 Å (of which 3 Ge are now 3.50 to 4.18 Å away), and lies 3.0 Å off the site, and one Ge atom has moved 0.7 Å away from the defect's site.", "No charge more positive than +3 was calculated, though it may reach one, so a level may be missing. At a charge of +1 and +3 it has moved so far that it is really an interstitial beside a vacancy. Only the nearest neighbours are listed, so longer bonds may be left out.", "The study in r²SCAN has these doubts, which the hybrid hasn't tested. A separate search, for the crystal's doping limits, found this defect lower, with a formation energy at the valence-band top of 1.50 eV at a charge of +1, though perhaps on another site. So a stable charge or a level may be missing or wrong here.", "HSE06 often makes so wide a gap too narrow, by a few tenths of an eV or, in the widest, by over 2 eV, so levels may lie further from one edge or both than is given, and one just inside the true gap may be missed."]}, "run_times": {"this_property": ["Our DFT code, r²SCAN single point (28 atoms, 36 k-points): 20 s on 4 vCPUs (AMD EPYC).", "Our DFT code, HSE06 single point with band energies (28 atoms, 36 k-points, bands at 1 k-point): 1.8 min on 16 vCPUs (AMD EPYC).", "Our DFT code, r²SCAN single point with band energies (28 atoms, 80 k-points, bands at 4 k-points): 23 s on 4 vCPUs (AMD EPYC).", "Our DFT code, r²SCAN DFPT Γ-point phonons, permittivity and Born charges with their ground state (28 atoms, 80 k-points, further k-points of its own for the field's response): 2.8 min on 16 vCPUs (AMD EPYC).", "pydefect, finite-size charge corrections, 25 runs: 2 to 3 s each on 4 vCPUs, summing to 63 s.", "Its runs, timed or not, include those on the perfect crystal, and the semilocal search for the defect's structures."]}}